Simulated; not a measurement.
{"formula": "MgGaAlO4", "space_group": "P4_122", "property": "orbital make-up of the electronic states", "method": {"name": "r²SCAN, with Löwdin's projections of the states", "program": "our DFT code", "known_error": "In our tests on 61 crystals, our DFT code and VASP agreed within 0.05 eV on a centre and 1 point on a share nine times in ten, but another choice of orbitals often changes a share by 10 to 60% of itself, and typically moves a centre by 0.1 eV, or by 0.3 for an early metal's d and 0.7 for a metal's p."}, "notes": ["Our DFT code projects the states on free atoms' orbitals, made orthogonal by Löwdin's method, and our own script averages over energy, so counts and shares are approximate.", "A shell's centre is the mean energy of the middle 80% of its filled states, over all its element's atoms, and its marks are the means around their 10% and 90% points. Its count includes its share of the bonds, so a formally empty shell has one too.", "What a shell has below the lowest energy that is counted, as in the 2s bands of N, O and F, is left out, so its count can be short.", "Energies are from the valence-band top, and states are counted down to −12 eV, or −17 for Ga 4s. A shell may have gaps between its marks, so its centre is a mean and needn't be a level. Weight in a distant band can pull a mark far out, and the centre too.", "The shares of the highest filled and the lowest empty state are means over any states that are degenerate with them. Those within 0.3 eV can differ, since a flatter band nearby can outweigh that state.", "The remaining notes are on the crystal's structure and ground state.", "The gap in r²SCAN is typically 20 to 30% too narrow, by our tests."], "caution": "Some of these results are doubtful; see the notes after them.", "values": {"filled_shells": {"Ga 4s": {"electrons_per_atom": 0.5, "centre_eV": -5.17, "lower_mark_eV": -5.6, "upper_mark_eV": -3.3}, "Ga 4p": {"electrons_per_atom": 0.8, "centre_eV": -3.15, "lower_mark_eV": -4.6, "upper_mark_eV": -1.3}, "Al 3p": {"electrons_per_atom": 0.6, "centre_eV": -3.15, "lower_mark_eV": -4.6, "upper_mark_eV": -1.3}, "O 2p": {"electrons_per_atom": 5.2, "centre_eV": -2.09, "lower_mark_eV": -4.8, "upper_mark_eV": -0.4}}, "shares_within_0.3_eV_of_the_valence_band_top_percent": {"O 2p": 96, "the rest": 3}, "shares_within_0.3_eV_of_the_conduction_band_bottom_percent": {"Ga 4s": 22, "O 2p": 7, "Ga 4p": 1, "Al 3p": 1, "the rest": 69}, "shares_of_the_highest_filled_state_percent": {"O 2p": 97, "the rest": 3}, "shares_of_the_lowest_empty_state_percent": {"Ga 4s": 23, "O 2p": 4, "the rest": 73}}, "structure": {"cell": {"a": 5.811, "c": 8.202}, "sites": [["Mg", "4c", 0.2501, 0.2501, 0.375], ["Ga", "4a", 0, 0.2557, 0], ["Al", "4b", 0.5, 0.2559, 0], ["O", "8d", 0.0301, 0.258, 0.7579], ["O", "8d", 0.2581, 0.4798, 0.9835]], "relaxed_in": "r²SCAN", "starting_structure": "a calculated one from the Open Quantum Materials Database"}, "ground_state": {"method": "r²SCAN", "program": "our DFT code", "energy_above_hull_meV_per_atom": 30, "magnetic_order": "none"}, "notes_on_the_results": {"notes": ["The rest of the states lies in shells that aren't named, such as most elements' outer s, or in no orbital, as between the atoms. At the conduction-band bottom it is so large that the named shells are a poor description. Most metals' empty p shells aren't projected on, so their neighbours' counts and shares take in part of that weight.", "The remaining notes are on the crystal's structure and ground state.", "The crystal lies 30 meV per atom above another structure of this formula, one from OQMD in space group P4_122 too but with its atoms arranged differently."]}, "run_times": {"this_property": ["Our DFT code, r²SCAN single point with density of states (28 atoms, 75 k-points, 700-point k-mesh for the density of states): 45 s on 16 vCPUs (AMD EPYC)."]}}